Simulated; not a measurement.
{"material": "amorphous SiO₂/largely crystalline HfO₂ with an oxide layer of 75% Li and 25% Mo", "family": "dipole layers between amorphous silica and largely crystalline hafnia", "design": {"dopant": "Mo", "codopant": "Li", "share": 75}, "added_cations_1e14_per_cm2": {"Li": 5.44, "Mo": 1.81}, "method": "Learned potentials made this structure. NEP89 quenched the two films, and PET-MAD relaxed them, and then, with every mass set to 25 u, melted the middle of the stack at 5000 K, held it at 3200 K for 4.5 ps, cooled it to 1400 K in 9 ps and then to 100 K, and relaxed it. r²SCAN at 500 eV (PAW, Γ point, dipole correction) then relaxed it for up to 12 steps, towards 0.12 eV/Å. Atoms tagged 0 stayed where the potentials put them, and those tagged 2 moved as one body. The undoped stacks' and crystalline oxides' values were calculated beforehand in the DFT code, with the same PAW files. A threshold shift is the vacuum step of a blank, which is the same stack with a layer of HfO₂, less this stack's.", "check_against_measurements": "This method missed its check: for six elements, differences between mean shifts were 0.32 V off, where 0.25 was allowed and predicting no change gives 0.44. That supports a large change's direction, and not its size. The other quantities are unchecked. No measured shift was compared for Li. No measured shift was compared for Mo.", "limits": "There is no silicon channel, gate metal or fixed charge, and the layer was put at the interface by hand. The potentials have no explicit long-range electrostatics. PET-MAD's energies favour large dipoles more than r²SCAN's do, so it probably exaggerates differences between layers. The slab's free faces can set its gap. The melt's height is fixed by an assumed volume for each oxide, which the added thickness mostly repeats.", "note": "This is one small glass. Its step scatters from glass to glass by 0.6 to 1.2 V, depending on the layer, so only the mean of many is a prediction. A state's shares are as the DFT code divides it among the atoms, and another division would give other shares.", "zero_of_the_shifts": "The blank only adds HfO₂ to HfO₂, which should shift nothing, yet its vacuum step lies 0.26 ± 0.05 V from that of the stack with no layer, for an unknown cause. So the zero of these shifts is unsure by about that much, and those from the blank were mostly more negative than the measured ones.", "threshold_shift_of_all_cells_V": {"mean": -0.818, "standard_error": 0.082, "cells": 128, "mean_from_the_stack_with_no_layer": -0.553}, "r2SCAN": {"vacuum_step_hafnia_less_silica_eV": -1.14, "slab_gap_eV": 3.273, "highest_filled_state_shares": {"O": 0.92, "Si": 0.05, "Hf": 0.0, "Li": 0.02, "Mo": 0.0}, "lowest_empty_state_shares": {"O": 0.41, "Si": 0.01, "Hf": 0.02, "Li": 0.0, "Mo": 0.56}, "threshold_shift_V": -0.562, "largest_force_left_eV_per_angstrom": 0.106, "dopants": {"Li": {"effective_coordination_number": 2.78, "oxygen_bond_angstrom": 1.906, "share_of_its_oxygens_on_Si": 0.5, "share_of_its_oxygens_on_Hf": 0.5}, "Mo": {"effective_coordination_number": 3.89, "oxygen_bond_angstrom": 1.783, "share_of_its_oxygens_on_Si": 0.12, "share_of_its_oxygens_on_Hf": 0.5}}, "Si_O_Si_bridges": 43, "oxygens_on_one_Si": 10, "O_O_bonds": 0}, "structure_from_the_learned_potentials": {"cell_angstrom": [10.5, 10.5, 28.0], "elements": "O O O O O Si Si Si Si O Si Si O O O O O O O O Si Si O O Si Si O O O O Si O O Si Si O O Si O O Si Si Si Si O Si O O O O O O Si Si O O O Si O O O O O Si O O O O O Si O O Hf O Hf Hf Hf Hf O O O O O O O O O O O Hf O O O O O O O O O O O O O O Hf Hf Hf O O O O O Hf Hf Hf O O O O O Hf Hf Hf Hf Hf Hf O Hf O Hf Hf O O O O O Hf Hf O O Hf O O O O Li O O O O O Li Li Li O Li Mo Mo O Li O", "tags": "01101001111001001110010101100011110000111111101110000111000000000011100122111121112121122122212112121221121221212121121212212222112211112122211211111111111111111", "positions_angstrom": [[1.5, 6.109, 8.566], [0.22, 2.364, 11.232], [0.836, 10.219, 11.426], [9.453, 1.032, 5.239], [3.846, 8.139, 16.651], [4.208, 8.184, 6.244], [9.647, 2.476, 6.034], [6.284, 3.581, 14.014], [0.854, 8.616, 11.413], [3.979, 9.411, 10.651], [6.984, 4.441, 9.477], [3.072, 6.487, 8.432], [7.533, 4.379, 7.935], [8.726, 6.105, 12.311], [8.498, 3.562, 5.62], [2.8, 2.696, 7.558], [1.808, 1.283, 9.567], [1.263, 4.456, 12.931], [6.027, 7.167, 15.457], [9.347, 2.106, 7.597], [7.524, 4.675, 6.349], [8.526, 5.622, 10.809], [7.769, 8.031, 7.678], [9.138, 7.282, 14.846], [6.704, 9.218, 7.707], [0.17, 6.931, 8.924], [5.202, 3.316, 15.162], [3.265, 4.152, 5.474], [8.193, 6.123, 5.964], [9.105, 8.671, 5.438], [8.996, 7.469, 13.203], [3.582, 2.475, 11.213], [9.531, 0.639, 9.685], [4.814, 3.394, 11.392], [9.963, 10.041, 5.75], [0.976, 9.902, 5.231], [5.645, 8.907, 6.522], [2.952, 1.328, 8.422], [6.109, 0.419, 10.986], [1.184, 6.46, 14.966], [4.938, 5.948, 12.97], [3.746, 7.873, 11.068], [0.492, 1.003, 10.483], [7.91, 1.628, 15.653], [9.779, 5.896, 9.818], [2.338, 2.895, 6.001], [6.642, 3.294, 19.106], [3.696, 6.77, 9.889], [7.108, 5.992, 10.058], [3.351, 7.867, 7.597], [0.69, 3.065, 5.869], [9.98, 10.101, 7.372], [4.397, 5.188, 6.112], [5.129, 10.317, 9.9], [5.914, 9.133, 9.089], [4.332, 4.867, 11.946], [5.934, 4.643, 5.909], [2.359, 10.478, 5.846], [3.961, 5.355, 7.68], [3.424, 9.337, 5.424], [2.252, 0.192, 7.478], [2.692, 1.472, 5.251], [4.458, 0.77, 8.686], [8.807, 7.499, 6.571], [10.143, 7.243, 7.434], [4.354, 6.725, 5.497], [0.419, 8.196, 9.881], [8.265, 3.981, 10.499], [5.696, 3.632, 9.965], [9.003, 0.622, 8.154], [7.481, 0.161, 7.724], [2.267, 7.897, 11.747], [3.827, 5.122, 22.34], [4.977, 3.371, 22.765], [7.884, 8.813, 18.616], [2.681, 5.201, 18.617], [7.398, 8.658, 15.289], [2.896, 1.542, 18.594], [10.227, 3.381, 22.769], [9.198, 0.013, 18.826], [1.343, 1.506, 17.141], [1.382, 3.363, 19.026], [2.535, 3.379, 22.716], [9.112, 8.883, 16.846], [5.297, 5.122, 20.951], [9.173, 3.437, 18.431], [6.794, 6.922, 19.074], [5.296, 8.624, 20.949], [10.223, 10.38, 22.764], [2.716, 8.543, 18.626], [7.781, 10.378, 22.715], [7.823, 8.628, 20.757], [5.298, 1.625, 20.946], [7.705, 8.438, 13.209], [2.532, 10.376, 22.712], [3.809, 10.22, 18.727], [6.264, 5.199, 13.597], [2.576, 1.631, 20.757], [2.723, 9.037, 14.339], [2.574, 8.629, 20.752], [10.308, 8.102, 12.526], [4.974, 10.374, 22.762], [4.972, 6.872, 22.764], [1.086, 5.206, 17.209], [5.451, 6.76, 17.372], [1.162, 10.38, 21.239], [5.238, 3.418, 17.316], [7.825, 5.126, 20.76], [10.223, 6.877, 22.765], [3.873, 3.397, 18.86], [7.78, 6.881, 22.715], [6.734, 10.49, 19.11], [6.416, 3.375, 21.24], [7.958, 1.68, 18.673], [1.165, 3.381, 21.241], [4.193, 1.682, 17.045], [3.983, 6.953, 18.863], [7.827, 1.63, 20.758], [9.329, 1.566, 16.574], [7.784, 3.378, 22.716], [0.007, 7.077, 16.556], [3.825, 8.624, 22.338], [9.075, 8.627, 22.343], [7.974, 5.12, 18.674], [6.411, 6.874, 21.24], [9.078, 5.127, 22.344], [2.531, 6.879, 22.708], [3.83, 1.624, 22.34], [6.491, 8.779, 17.234], [0.307, 3.288, 17.255], [6.413, 10.376, 21.239], [0.046, 8.629, 20.953], [9.19, 6.499, 17.956], [6.678, 5.056, 17.201], [1.451, 6.897, 19.149], [2.352, 3.549, 15.354], [9.079, 1.63, 22.344], [0.12, 10.365, 17.449], [0.048, 1.633, 20.953], [2.576, 5.124, 20.755], [1.16, 6.878, 21.236], [7.697, 0.168, 15.055], [6.889, 1.922, 16.927], [0.046, 5.128, 20.951], [7.673, 2.827, 14.542], [1.897, 3.043, 11.732], [4.959, 7.392, 12.106], [5.964, 2.894, 12.531], [10.171, 4.017, 15.345], [1.315, 10.31, 19.087], [3.882, 6.443, 14.125], [5.331, 10.491, 17.677], [6.285, 9.485, 12.404], [3.689, 2.173, 15.272], [5.393, 9.37, 14.406], [7.184, 1.76, 11.507], [4.1, 8.199, 14.844], [1.203, 4.671, 14.632], [4.121, 5.175, 17.098], [9.988, 3.409, 9.954], [1.19, 8.647, 17.06]]}, "structure_after_r2SCAN": {"cell_angstrom": [10.5, 10.5, 28.0], "elements": "O O O O O Si Si Si Si O Si Si O O O O O O O O Si Si O O Si Si O O O O Si O O Si Si O O Si O O Si Si Si Si O Si O O O O O O Si Si O O O Si O O O O O Si O O O O O Si O O Hf O Hf Hf Hf Hf O O O O O O O O O O O Hf O O O O O O O O O O O O O O Hf Hf Hf O O O O O Hf Hf Hf O O O O O Hf Hf Hf Hf Hf Hf O Hf O Hf Hf O O O O O Hf Hf O O Hf O O O O Li O O O O O Li Li Li O Li Mo Mo O Li O", "tags": "01101001111001001110010101100011110000111111101110000111000000000011100122111121112121122122212112121221121221212121121212212222112211112122211211111111111111111", "positions_angstrom": [[1.5, 6.109, 8.566], [0.17, 2.456, 11.162], [0.824, 10.306, 11.405], [9.453, 1.032, 5.239], [3.677, 8.563, 16.335], [4.208, 8.184, 6.244], [9.647, 2.476, 6.034], [6.171, 3.879, 13.813], [0.794, 8.708, 11.341], [3.891, 9.498, 10.552], [6.915, 4.566, 9.436], [3.072, 6.487, 8.432], [7.533, 4.379, 7.935], [8.614, 6.258, 12.252], [8.498, 3.562, 5.62], [2.8, 2.696, 7.558], [1.788, 1.307, 9.54], [1.09, 4.861, 12.632], [5.869, 7.519, 15.181], [9.347, 2.106, 7.597], [7.524, 4.675, 6.349], [8.468, 5.733, 10.763], [7.769, 8.031, 7.678], [8.957, 7.549, 14.716], [6.704, 9.218, 7.707], [0.174, 6.948, 8.919], [5.056, 3.66, 14.928], [3.265, 4.152, 5.474], [8.193, 6.123, 5.964], [9.105, 8.671, 5.438], [8.867, 7.663, 13.075], [3.444, 2.705, 11.066], [9.517, 0.658, 9.682], [4.669, 3.624, 11.273], [9.963, 10.041, 5.75], [0.976, 9.902, 5.231], [5.645, 8.907, 6.522], [2.952, 1.328, 8.422], [6.05, 0.495, 10.967], [1.018, 6.879, 14.714], [4.805, 6.164, 12.9], [3.662, 7.975, 10.986], [0.474, 1.078, 10.456], [7.752, 1.961, 15.391], [9.767, 5.924, 9.811], [2.338, 2.895, 6.001], [6.432, 3.711, 18.799], [3.704, 6.815, 9.869], [7.092, 6.132, 9.945], [3.351, 7.867, 7.597], [0.69, 3.065, 5.869], [9.98, 10.101, 7.372], [4.397, 5.188, 6.112], [5.121, 10.343, 9.873], [5.929, 9.147, 9.103], [4.178, 5.064, 11.908], [5.934, 4.643, 5.909], [2.359, 10.478, 5.846], [3.961, 5.355, 7.68], [3.424, 9.337, 5.424], [2.252, 0.192, 7.478], [2.692, 1.472, 5.251], [4.458, 0.77, 8.686], [8.807, 7.499, 6.571], [10.143, 7.243, 7.434], [4.354, 6.725, 5.497], [0.382, 8.267, 9.81], [8.144, 4.093, 10.511], [5.554, 3.863, 9.861], [9.003, 0.622, 8.154], [7.481, 0.161, 7.724], [2.189, 7.949, 11.654], [3.603, 5.565, 22.031], [4.753, 3.814, 22.455], [7.683, 9.246, 18.323], [2.485, 5.622, 18.32], [7.258, 9.014, 15.038], [2.681, 1.971, 18.296], [10.003, 3.824, 22.459], [9.0, 0.444, 18.536], [1.158, 1.933, 16.827], [1.165, 3.782, 18.722], [2.311, 3.822, 22.406], [8.93, 9.292, 16.584], [5.074, 5.565, 20.642], [8.958, 3.856, 18.09], [6.584, 7.348, 18.773], [5.072, 9.067, 20.639], [10.0, 10.823, 22.454], [2.523, 8.988, 18.315], [7.558, 10.821, 22.405], [7.6, 9.071, 20.448], [5.074, 2.068, 20.636], [7.617, 8.67, 12.99], [2.308, 10.819, 22.402], [3.608, 10.652, 18.428], [6.194, 5.481, 13.42], [2.352, 2.074, 20.447], [2.641, 9.35, 13.948], [2.35, 9.072, 20.442], [10.21, 8.228, 12.418], [4.75, 10.818, 22.452], [4.748, 7.316, 22.454], [0.9, 5.606, 16.927], [5.258, 7.165, 17.097], [0.938, 10.824, 20.929], [5.048, 3.831, 17.059], [7.601, 5.57, 20.45], [9.999, 7.32, 22.455], [3.663, 3.819, 18.583], [7.556, 7.324, 22.405], [6.522, 10.918, 18.806], [6.192, 3.818, 20.93], [7.761, 2.092, 18.388], [0.942, 3.824, 20.931], [3.995, 2.099, 16.768], [3.767, 7.386, 18.566], [7.603, 2.073, 20.448], [9.17, 1.945, 16.273], [7.56, 3.821, 22.406], [-0.116, 7.467, 16.354], [3.601, 9.067, 22.028], [8.851, 9.07, 22.033], [7.781, 5.541, 18.373], [6.188, 7.317, 20.93], [8.854, 5.57, 22.034], [2.307, 7.322, 22.398], [3.606, 2.067, 22.03], [6.301, 9.187, 16.934], [0.107, 3.695, 16.94], [6.189, 10.819, 20.929], [-0.177, 9.072, 20.643], [9.003, 6.919, 17.713], [6.487, 5.468, 16.908], [1.218, 7.349, 18.807], [2.225, 3.994, 15.055], [8.855, 2.073, 22.034], [-0.076, 10.792, 17.147], [-0.176, 2.076, 20.643], [2.352, 5.567, 20.445], [0.937, 7.321, 20.926], [7.555, 0.522, 14.744], [6.707, 2.257, 16.64], [-0.178, 5.572, 20.641], [7.57, 3.175, 14.309], [1.778, 3.314, 11.59], [4.879, 7.598, 12.049], [5.835, 3.126, 12.378], [10.034, 4.425, 15.036], [1.11, 10.757, 18.784], [3.722, 6.68, 14.013], [5.127, 10.927, 17.354], [6.146, 9.621, 12.29], [3.503, 2.575, 14.999], [5.297, 9.698, 14.121], [7.05, 1.839, 11.611], [3.987, 8.527, 14.544], [1.065, 5.099, 14.336], [3.937, 5.584, 16.833], [9.837, 3.462, 9.919], [1.026, 9.11, 16.74]]}, "run_times": ["melt and quench of 2 cells with the learned potential PET-MAD, 64 runs (161 atoms): 2,026 to 5,312 s each on 4 vCPUs (AMD EPYC, Intel Xeon).", "r²SCAN relaxation, 128 runs (161 atoms): 101 to 1,311 s each on 16 vCPUs (AMD EPYC, Intel Xeon).", "HSE06 single point, 4 runs (161 atoms): 416 to 1,036 s each on 16 vCPUs (AMD EPYC, Intel Xeon)."]}